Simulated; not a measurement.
{"formula": "BP", "space_group": "F-43m", "property": "the optical frequencies, with the atoms that move in each", "method": {"name": "lattice dynamics at Γ, starting from the crystal as relaxed in SCAN", "program": "VASP 6.6.1", "run_in": "SCAN", "as_run": ["VASP calculated the vibrations at Γ from displacements in SCAN, for the relaxed crystal."], "in_general": "The harmonic frequencies at the zone centre of the primitive cell are calculated in the ground state's own method and magnetic order, for a metal or an insulator. They leave out the longitudinal shift, anharmonicity and the rest of the zone, so they can't show that a crystal is stable. Against 15 or more crystals' measurements, r²SCAN's and HSE06's highest frequency was typically 2 or 3% off, more if soft. Our DFT code gives the force constants, or VASP the forces on displaced atoms, from which our own scripts take them. The scripts impose the crystal's symmetry and the acoustic sum rule, and find the modes."}, "notes": ["VASP calculated the vibrations at Γ from displacements in SCAN, for the relaxed crystal."], "structure": {"cell": {"a": 4.525}, "sites": [["B", "4a", 0, 0, 0], ["P", "4c", 0.25, 0.25, 0.25]], "relaxed_in": "SCAN", "starting_structure": "a measured one from the Crystallography Open Database"}, "values": {"lowest_optical_vibration_at_Γ_in_cm⁻¹": 823, "highest_vibration_at_Γ_without_the_longitudinal_shift_in_cm⁻¹": 823}, "notes_on_the_results": {"notes": ["Optical vibrations at Γ in cm⁻¹: 823 (×3). Its kinetic energy is 74% B and 26% P. In a polar crystal these are the transverse frequencies.", "Each element's frequency in cm⁻¹, if one of its atoms moved in every primitive cell, all in step, with the other atoms held, as a root mean square over sites and directions: B 708 and P 418. That leaves out the forces between an atom and its own copies, the nearest 3.2 Å away, so an atom that moved alone could be far faster. The root mean square of all the frequencies at Γ, with the three acoustic ones as zero, is 582 cm⁻¹."]}, "run_times": {"this_calculation": ["VASP, SCAN forces in one displaced cell for Γ phonons, 4 runs (2 atoms, 7×7×7 k-mesh): 15 to 38 s each on 16 vCPUs (AMD EPYC), summing to 1.8 min."]}}